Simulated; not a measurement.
{"series": "Core levels after adsorption of EtOH on bare HfO₂", "what_changes": "its form and face", "about": "These values are gathered from the members' own records, and the series may have further members that aren't given here. A pair of members is compared in the methods that have both. The methods disagree on it if two put it in opposite orders, each by more than any stated margin, and it's otherwise too close to tell if one is within that margin. Signs are counted likewise. A percentage is null where the mean size is within the margin. Agreement between methods doesn't show that they're right.", "quantities": [{"quantity": "O 1s binding energy from the clean face's vacuum level, in eV", "methods_and_checks": ["Plane-wave PAW DFT in VASP 6.6.1, as the difference of total energies with and without a core hole, corrected on a surface for the hole's periodic images. Each functional takes the same structure, which r²SCAN+rVV10 in our DFT code relaxed, mostly from a learned potential's proposal. Each element's binding energies are tied to one measured line, so the functionals' agreement on their size shows little, and it's their changes between members that test them. The runs have a frozen core, and on our test molecules r²SCAN's 2p shifts of Al, Si, P and S were on average 6 to 7% larger than all-electron PySCF's, by up to 0.6 eV, and some metals' were off by as large a share or more. A small shift whose initial- and final-state parts nearly cancel can be off by a larger one. A member with unlike atoms of an element gives the sort that its note names. Unless the quantity names an element, that atom can be of another element from one member to the next, as the one that binds comes first. Outside metals each face has its own zero, its vacuum level, so a change of binding energy between faces includes that of their potentials, and spectra wouldn't show it as it stands. Members can differ in their site and coverage, and their own records have the known errors."], "members": [{"member": "bare monoclinic HfO₂(-111)", "note": "1s of O in EtOH, bonded to H and C, and to Hf of the surface; its sort is unchecked against measurements", "r²SCAN": 537.75, "HSE06": 537.74, "PBEsol": 537.81}, {"member": "bare monoclinic HfO₂(001)", "note": "1s of O in EtOH, bonded to H and C, and to 2 Hf of the surface; its sort is unchecked against measurements", "r²SCAN": 539.36, "HSE06": 539.38, "PBEsol": 539.36}, {"member": "bare amorphous HfO₂", "note": "1s of O in EtOH, bonded to H and C, and to Hf of the surface; its sort is unchecked against measurements", "r²SCAN": 537.87, "HSE06": 537.87, "PBEsol": 537.92}], "agreement": {"margin": 0.1, "all methods": {"on_each_member's_sign": {"agree": 3, "disagree": 0}, "on_each_pair's_order": {"agree": 3, "disagree": 0}}, "HSE06 against r²SCAN": {"on_each_member's_sign": {"agree": 3, "disagree": 0}, "on_each_pair's_order": {"agree": 3, "disagree": 0}, "mean_difference": 0.00333, "mean_absolute_difference_as_percent_of_the_mean_size": 0.0, "mean_absolute_difference_in_changes_between_members_as_percent_of_their_mean_size": 1.9}, "PBEsol against r²SCAN": {"on_each_member's_sign": {"agree": 3, "disagree": 0}, "on_each_pair's_order": {"agree": 3, "disagree": 0}, "mean_difference": 0.0367, "mean_absolute_difference_as_percent_of_the_mean_size": 0.0, "mean_absolute_difference_in_changes_between_members_as_percent_of_their_mean_size": 3.7}}}, {"quantity": "shift from free EtOH's O bonded to H and C, in eV", "methods_and_checks": ["Plane-wave PAW DFT in VASP 6.6.1, as the difference of total energies with and without a core hole, corrected on a surface for the hole's periodic images. Each functional takes the same structure, which r²SCAN+rVV10 in our DFT code relaxed, mostly from a learned potential's proposal. Each element's binding energies are tied to one measured line, so the functionals' agreement on their size shows little, and it's their changes between members that test them. The runs have a frozen core, and on our test molecules r²SCAN's 2p shifts of Al, Si, P and S were on average 6 to 7% larger than all-electron PySCF's, by up to 0.6 eV, and some metals' were off by as large a share or more. A small shift whose initial- and final-state parts nearly cancel can be off by a larger one. A member with unlike atoms of an element gives the sort that its note names. Unless the quantity names an element, that atom can be of another element from one member to the next, as the one that binds comes first. Outside metals each face has its own zero, its vacuum level, so a change of binding energy between faces includes that of their potentials, and spectra wouldn't show it as it stands. Members can differ in their site and coverage, and their own records have the known errors."], "members": [{"member": "bare monoclinic HfO₂(-111)", "note": "1s of O in EtOH, bonded to H and C, and to Hf of the surface; counted from free EtOH's O bonded to H and C; its sort is unchecked against measurements", "r²SCAN": -1.01, "HSE06": -1.02, "PBEsol": -1.02}, {"member": "bare monoclinic HfO₂(001)", "note": "1s of O in EtOH, bonded to H and C, and to 2 Hf of the surface; counted from free EtOH's O bonded to H and C; its sort is unchecked against measurements", "r²SCAN": 0.59, "HSE06": 0.62, "PBEsol": 0.53}, {"member": "bare amorphous HfO₂", "note": "1s of O in EtOH, bonded to H and C, and to Hf of the surface; counted from free EtOH's O bonded to H and C; its sort is unchecked against measurements", "r²SCAN": -0.9, "HSE06": -0.89, "PBEsol": -0.91}], "agreement": {"margin": 0.1, "all methods": {"on_each_member's_sign": {"agree": 3, "disagree": 0}, "on_each_pair's_order": {"agree": 3, "disagree": 0}}, "HSE06 against r²SCAN": {"on_each_member's_sign": {"agree": 3, "disagree": 0}, "on_each_pair's_order": {"agree": 3, "disagree": 0}, "mean_difference": 0.01, "mean_absolute_difference_as_percent_of_the_mean_size": 2.0, "mean_absolute_difference_in_changes_between_members_as_percent_of_their_mean_size": 2.5}, "PBEsol against r²SCAN": {"on_each_member's_sign": {"agree": 3, "disagree": 0}, "on_each_pair's_order": {"agree": 3, "disagree": 0}, "mean_difference": -0.0267, "mean_absolute_difference_as_percent_of_the_mean_size": 3.2, "mean_absolute_difference_in_changes_between_members_as_percent_of_their_mean_size": 3.1}}}, {"quantity": "C 1s binding energy from the clean face's vacuum level, in eV", "methods_and_checks": ["Plane-wave PAW DFT in VASP 6.6.1, as the difference of total energies with and without a core hole, corrected on a surface for the hole's periodic images. Each functional takes the same structure, which r²SCAN+rVV10 in our DFT code relaxed, mostly from a learned potential's proposal. Each element's binding energies are tied to one measured line, so the functionals' agreement on their size shows little, and it's their changes between members that test them. The runs have a frozen core, and on our test molecules r²SCAN's 2p shifts of Al, Si, P and S were on average 6 to 7% larger than all-electron PySCF's, by up to 0.6 eV, and some metals' were off by as large a share or more. A small shift whose initial- and final-state parts nearly cancel can be off by a larger one. A member with unlike atoms of an element gives the sort that its note names. Unless the quantity names an element, that atom can be of another element from one member to the next, as the one that binds comes first. Outside metals each face has its own zero, its vacuum level, so a change of binding energy between faces includes that of their potentials, and spectra wouldn't show it as it stands. Members can differ in their site and coverage, and their own records have the known errors."], "members": [{"member": "bare monoclinic HfO₂(-111)", "note": "1s of C in EtOH, bonded to 2 H, O and C; its sort is unchecked against measurements", "r²SCAN": 291.89, "HSE06": 291.95, "PBEsol": 291.84}, {"member": "bare monoclinic HfO₂(001)", "note": "1s of C in EtOH, bonded to 2 H, O and C; its sort is unchecked against measurements", "r²SCAN": 292.59, "HSE06": 292.68, "PBEsol": 292.51}, {"member": "bare amorphous HfO₂", "note": "1s of C in EtOH, bonded to 2 H, O and C; its sort is unchecked against measurements", "r²SCAN": 291.95, "HSE06": 292.01, "PBEsol": 291.89}], "agreement": {"margin": 0.1, "all methods": {"on_each_member's_sign": {"agree": 3, "disagree": 0}, "on_each_pair's_order": {"agree": 2, "disagree": 0, "too_close_to_tell": 1}}, "HSE06 against r²SCAN": {"on_each_member's_sign": {"agree": 3, "disagree": 0}, "on_each_pair's_order": {"agree": 2, "disagree": 0, "too_close_to_tell": 1}, "mean_difference": 0.07, "mean_absolute_difference_as_percent_of_the_mean_size": 0.0, "mean_absolute_difference_in_changes_between_members_as_percent_of_their_mean_size": 4.3}, "PBEsol against r²SCAN": {"on_each_member's_sign": {"agree": 3, "disagree": 0}, "on_each_pair's_order": {"agree": 2, "disagree": 0, "too_close_to_tell": 1}, "mean_difference": -0.0633, "mean_absolute_difference_as_percent_of_the_mean_size": 0.0, "mean_absolute_difference_in_changes_between_members_as_percent_of_their_mean_size": 4.3}}}, {"quantity": "shift from free EtOH's C bonded to 2 H, O and C, in eV", "methods_and_checks": ["Plane-wave PAW DFT in VASP 6.6.1, as the difference of total energies with and without a core hole, corrected on a surface for the hole's periodic images. Each functional takes the same structure, which r²SCAN+rVV10 in our DFT code relaxed, mostly from a learned potential's proposal. Each element's binding energies are tied to one measured line, so the functionals' agreement on their size shows little, and it's their changes between members that test them. The runs have a frozen core, and on our test molecules r²SCAN's 2p shifts of Al, Si, P and S were on average 6 to 7% larger than all-electron PySCF's, by up to 0.6 eV, and some metals' were off by as large a share or more. A small shift whose initial- and final-state parts nearly cancel can be off by a larger one. A member with unlike atoms of an element gives the sort that its note names. Unless the quantity names an element, that atom can be of another element from one member to the next, as the one that binds comes first. Outside metals each face has its own zero, its vacuum level, so a change of binding energy between faces includes that of their potentials, and spectra wouldn't show it as it stands. Members can differ in their site and coverage, and their own records have the known errors."], "members": [{"member": "bare monoclinic HfO₂(-111)", "note": "1s of C in EtOH, bonded to 2 H, O and C; counted from free EtOH's C bonded to 2 H, O and C; its sort is unchecked against measurements", "r²SCAN": -0.45, "HSE06": -0.43, "PBEsol": -0.52}, {"member": "bare monoclinic HfO₂(001)", "note": "1s of C in EtOH, bonded to 2 H, O and C; counted from free EtOH's C bonded to 2 H, O and C; its sort is unchecked against measurements", "r²SCAN": 0.25, "HSE06": 0.3, "PBEsol": 0.15}, {"member": "bare amorphous HfO₂", "note": "1s of C in EtOH, bonded to 2 H, O and C; counted from free EtOH's C bonded to 2 H, O and C; its sort is unchecked against measurements", "r²SCAN": -0.39, "HSE06": -0.37, "PBEsol": -0.46}], "agreement": {"margin": 0.1, "all methods": {"on_each_member's_sign": {"agree": 3, "disagree": 0}, "on_each_pair's_order": {"agree": 2, "disagree": 0, "too_close_to_tell": 1}}, "HSE06 against r²SCAN": {"on_each_member's_sign": {"agree": 3, "disagree": 0}, "on_each_pair's_order": {"agree": 2, "disagree": 0, "too_close_to_tell": 1}, "mean_difference": 0.03, "mean_absolute_difference_as_percent_of_the_mean_size": 8.3, "mean_absolute_difference_in_changes_between_members_as_percent_of_their_mean_size": 4.3}, "PBEsol against r²SCAN": {"on_each_member's_sign": {"agree": 3, "disagree": 0}, "on_each_pair's_order": {"agree": 2, "disagree": 0, "too_close_to_tell": 1}, "mean_difference": -0.08, "mean_absolute_difference_as_percent_of_the_mean_size": 22.0, "mean_absolute_difference_in_changes_between_members_as_percent_of_their_mean_size": 4.3}}}, {"quantity": "shift from free EtOH's C bonded to 3 H and C, in eV", "methods_and_checks": ["Plane-wave PAW DFT in VASP 6.6.1, as the difference of total energies with and without a core hole, corrected on a surface for the hole's periodic images. Each functional takes the same structure, which r²SCAN+rVV10 in our DFT code relaxed, mostly from a learned potential's proposal. Each element's binding energies are tied to one measured line, so the functionals' agreement on their size shows little, and it's their changes between members that test them. The runs have a frozen core, and on our test molecules r²SCAN's 2p shifts of Al, Si, P and S were on average 6 to 7% larger than all-electron PySCF's, by up to 0.6 eV, and some metals' were off by as large a share or more. A small shift whose initial- and final-state parts nearly cancel can be off by a larger one. A member with unlike atoms of an element gives the sort that its note names. Unless the quantity names an element, that atom can be of another element from one member to the next, as the one that binds comes first. Outside metals each face has its own zero, its vacuum level, so a change of binding energy between faces includes that of their potentials, and spectra wouldn't show it as it stands. Members can differ in their site and coverage, and their own records have the known errors."], "members": [{"member": "bare monoclinic HfO₂(-111)", "note": "1s of C in EtOH, bonded to 3 H and C; counted from free EtOH's C bonded to 3 H and C; its sort is unchecked against measurements", "r²SCAN": -0.27, "HSE06": -0.25, "PBEsol": -0.35}, {"member": "bare monoclinic HfO₂(001)", "note": "1s of C in EtOH, bonded to 3 H and C; counted from free EtOH's C bonded to 3 H and C; its sort is unchecked against measurements", "r²SCAN": 0.26, "HSE06": 0.28, "PBEsol": 0.17}, {"member": "bare amorphous HfO₂", "note": "1s of C in EtOH, bonded to 3 H and C; counted from free EtOH's C bonded to 3 H and C; its sort is unchecked against measurements", "r²SCAN": -0.14, "HSE06": -0.12, "PBEsol": -0.22}], "agreement": {"margin": 0.1, "all methods": {"on_each_member's_sign": {"agree": 3, "disagree": 0}, "on_each_pair's_order": {"agree": 3, "disagree": 0}}, "HSE06 against r²SCAN": {"on_each_member's_sign": {"agree": 3, "disagree": 0}, "on_each_pair's_order": {"agree": 3, "disagree": 0}, "mean_difference": 0.02, "mean_absolute_difference_as_percent_of_the_mean_size": 9.0, "mean_absolute_difference_in_changes_between_members_as_percent_of_their_mean_size": 0.0}, "PBEsol against r²SCAN": {"on_each_member's_sign": {"agree": 3, "disagree": 0}, "on_each_pair's_order": {"agree": 3, "disagree": 0}, "mean_difference": -0.0833, "mean_absolute_difference_as_percent_of_the_mean_size": 37.3, "mean_absolute_difference_in_changes_between_members_as_percent_of_their_mean_size": 1.9}}}, {"quantity": "shift from the substrate's own line, of a surface atom that the species has changed, in eV", "methods_and_checks": ["Plane-wave PAW DFT in VASP 6.6.1, as the difference of total energies with and without a core hole, corrected on a surface for the hole's periodic images. Each functional takes the same structure, which r²SCAN+rVV10 in our DFT code relaxed, mostly from a learned potential's proposal. Each element's binding energies are tied to one measured line, so the functionals' agreement on their size shows little, and it's their changes between members that test them. The runs have a frozen core, and on our test molecules r²SCAN's 2p shifts of Al, Si, P and S were on average 6 to 7% larger than all-electron PySCF's, by up to 0.6 eV, and some metals' were off by as large a share or more. A small shift whose initial- and final-state parts nearly cancel can be off by a larger one. A member with unlike atoms of an element gives the sort that its note names. Unless the quantity names an element, that atom can be of another element from one member to the next, as the one that binds comes first. Outside metals each face has its own zero, its vacuum level, so a change of binding energy between faces includes that of their potentials, and spectra wouldn't show it as it stands. Members can differ in their site and coverage, and their own records have the known errors."], "members": [{"member": "bare monoclinic HfO₂(-111)", "note": "4f7/2 of surface Hf bonded to 6 O, and to O of the species; its sort is unchecked against measurements", "r²SCAN": 0.07, "HSE06": 0.09, "PBEsol": 0.06}, {"member": "bare monoclinic HfO₂(001)", "note": "4f7/2 of surface Hf bonded to 5 O, and to O of the species; its sort is unchecked against measurements", "r²SCAN": 0.11, "HSE06": 0.13, "PBEsol": 0.11}, {"member": "bare amorphous HfO₂", "note": "4f7/2 of surface Hf bonded to 5 O, and to O of the species; its sort is unchecked against measurements", "r²SCAN": 0.12, "HSE06": 0.12, "PBEsol": 0.1}], "agreement": {"margin": 0.1, "all methods": {"on_each_member's_sign": {"agree": 1, "disagree": 0, "too_close_to_tell": 2}, "on_each_pair's_order": {"agree": 0, "disagree": 0, "too_close_to_tell": 3}}, "HSE06 against r²SCAN": {"on_each_member's_sign": {"agree": 2, "disagree": 0, "too_close_to_tell": 1}, "on_each_pair's_order": {"agree": 0, "disagree": 0, "too_close_to_tell": 3}, "mean_difference": 0.0133, "mean_absolute_difference_as_percent_of_the_mean_size": null, "mean_absolute_difference_in_changes_between_members_as_percent_of_their_mean_size": null}, "PBEsol against r²SCAN": {"on_each_member's_sign": {"agree": 1, "disagree": 0, "too_close_to_tell": 2}, "on_each_pair's_order": {"agree": 0, "disagree": 0, "too_close_to_tell": 3}, "mean_difference": -0.01, "mean_absolute_difference_as_percent_of_the_mean_size": null, "mean_absolute_difference_in_changes_between_members_as_percent_of_their_mean_size": null}}}]}